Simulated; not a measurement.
{"formula": "C12H10N4", "space_group": "P2_1/c", "property": "electric field gradients and quadrupole couplings", "method": {"name": "r²SCAN+rVV10", "program": "dft", "known_error": "In our tests on 74 crystals, 83 quadrupole couplings of various elements lay typically 10% from the measured ones, and within 25% four times in five, though small ones can be far off."}, "notes": ["The gradients are for atoms at rest. Vzz is the tensor's principal value of largest size. A coupling is the size of eQVzz/h, for the isotope's tabulated quadrupole moment Q (Stone, IAEA, INDC(NDS)-0833, 2021). A site's number counts its element's sites in the structure's order.", "Our tests had no ²H, and no ¹⁴N in a molecule. Where water or a CH₃, NH₃ or NH₄ group turns, a measured coupling is an average, and can be far smaller.", "The remaining notes are on the crystal's structure and ground state.", "In a crystal of molecules, the gap in r²SCAN+rVV10 was typically 35 to 45% narrower than by G₀W₀ in our tests."], "values": {"sites": {"C1": {"Vzz_1e21_V_per_m2": 3.28, "asymmetry": 0.58}, "C2": {"Vzz_1e21_V_per_m2": 2.92, "asymmetry": 0.2}, "C3": {"Vzz_1e21_V_per_m2": 3.18, "asymmetry": 0.6}, "C4": {"Vzz_1e21_V_per_m2": 3.31, "asymmetry": 0.29}, "C5": {"Vzz_1e21_V_per_m2": 2.97, "asymmetry": 0.14}, "C6": {"Vzz_1e21_V_per_m2": 3.71, "asymmetry": 0.15}, "H1": {"Vzz_1e21_V_per_m2": 2.69, "asymmetry": 0.09, "isotope": "2H", "quadrupole_coupling_size_MHz": 0.186, "highest_NQR_line_MHz": 0.144}, "H2": {"Vzz_1e21_V_per_m2": 2.83, "asymmetry": 0.06, "isotope": "2H", "quadrupole_coupling_size_MHz": 0.196, "highest_NQR_line_MHz": 0.15}, "H3": {"Vzz_1e21_V_per_m2": 2.71, "asymmetry": 0.08, "isotope": "2H", "quadrupole_coupling_size_MHz": 0.188, "highest_NQR_line_MHz": 0.144}, "H4": {"Vzz_1e21_V_per_m2": 2.56, "asymmetry": 0.05, "isotope": "2H", "quadrupole_coupling_size_MHz": 0.177, "highest_NQR_line_MHz": 0.135}, "H5": {"Vzz_1e21_V_per_m2": 2.87, "asymmetry": 0.04, "isotope": "2H", "quadrupole_coupling_size_MHz": 0.198, "highest_NQR_line_MHz": 0.151}, "N1": {"Vzz_1e21_V_per_m2": -9.87, "asymmetry": 0.35, "Vzz_axis": "at 58° to its shortest bond (to C)", "isotope": "14N", "quadrupole_coupling_size_MHz": 4.88, "highest_NQR_line_MHz": 4.09}, "N2": {"Vzz_1e21_V_per_m2": -10.5, "asymmetry": 0.04, "Vzz_axis": "at 41° to its shortest bond (to C)", "isotope": "14N", "quadrupole_coupling_size_MHz": 5.17, "highest_NQR_line_MHz": 3.93}}}, "structure": {"cell": {"a": 3.66, "b": 10.826, "c": 12.586, "beta": 89.9}, "sites": [["C", "4e", 0.0258, 0.2394, 0.1554], ["C", "4e", 0.1044, 0.2261, 0.2628], ["C", "4e", 0.2302, 0.0443, 0.1187], ["C", "4e", 0.2575, 0.1157, 0.2985], ["C", "4e", 0.3216, 0.0228, 0.2237], ["C", "4e", 0.3442, 0.1015, 0.4104], ["H", "4e", 0.0925, 0.6753, 0.8744], ["H", "4e", 0.0482, 0.1998, 0.8186], ["H", "4e", 0.2713, 0.5273, 0.5594], ["H", "4e", 0.3015, 0.1806, 0.4631], ["H", "4e", 0.4445, 0.5637, 0.748], ["N", "4e", 0.0865, 0.1507, 0.0837], ["N", "4e", 0.4668, 0.5019, 0.946]], "relaxed_in": "r²SCAN+rVV10", "starting_structure": "a measured one from the Crystallography Open Database"}, "ground_state": {"method": "r²SCAN+rVV10", "program": "dft", "energy_above_hull_meV_per_atom": 278, "magnetic_order": "none"}, "notes_on_the_results": {"notes": ["By Löwdin's projections, N1's p orbital along the axis of Vzz holds 1.63 electrons, and the two across it 1.13 each on average; N2's p orbital along the axis of Vzz holds 1.56 electrons, and the two across it 1.08 each on average. These counts move charge from anions to cations, so they compare only between sites with like neighbours, and to about 0.03 electron. In our tests such counts followed large changes of a gradient, but not always those of about 10%.", "The remaining notes are on the crystal's structure and ground state.", "Its volume ends 8% smaller than in the measured structure from which it began. The calculation leaves out thermal and zero-point expansion."]}, "run_times": {"this_property": ["r²SCAN+rVV10 single point with electric field gradients (52 atoms, 90 k-points): 17 s on 16 vCPUs (AMD EPYC).", "r²SCAN+rVV10 single point (52 atoms, 90 k-points): 22 s on 16 vCPUs (AMD EPYC).", "Together these used 10 vCPU-minutes."]}}